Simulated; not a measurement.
{"reaction": "[Co(OH)₂(H₂O)₄]⁺ + H⁺ + e⁻ ⇌ [Co(OH)(H₂O)₅]⁺", "what": "Reduction of Co(III) with only water's ligands, at a net charge of +1, to Co(II), with a proton for each electron", "about": "An equilibrium in water at 25 °C and infinite dilution, of the sort that decides what wet etches, cleans and polishes dissolve and keep in solution. A complex here has one central atom, and is given in its lowest form found, with whatever number of bound waters that has. Ions and ligands are crossed to fill series, so many of these species would really precipitate, polymerise or react further, or form too slowly to be seen, and none of that is considered.", "series": ["Reduction of M(III) with only water's ligands, at a net charge of +1, to M(II), with a proton for each electron", "Reduction of Co(III) with only water's ligands, at a net charge of q, to Co(II), with a proton for each electron"], "method": {"solvent": "There are two models of the water, both inside a continuum. The fuller one gives each solute 12 explicit outer waters, beyond any that are bound to its centre. The other has no outer waters. The continuum has no hydrogen bonds, and hydrates small or highly charged ions too weakly, so without outer waters a reaction that neutralises charge is often too favourable by many powers of ten.", "structures": "The learned potential OrbMol-v2, with a cheap continuum and corrections from DFT, searched the number of bound waters, the donors, the protons' places, the shape and the conformation. The lowest forms were then relaxed in B3LYP-D4 by PySCF, in C-PCM water with SMD's radii, with def2-SVP on H to F, def2-TZVP on heavier atoms (less the main groups' f functions), and diffuse functions on N, chalcogens and halogens. They were ranked by their free energy in ωB97M-V, the main method, less 8 kJ/mol for each bound water, which is our estimate of its gain from outer waters. The lowest was given outer waters, as were any close second and any likely form with one or two more bound waters, which may last only among outer ones. The lowest of those was then taken, by that method and the potential's vibrations, or by DFT's own where those were in doubt. It's used in every method. The model with no outer waters uses the form from which that cluster was begun, which needn't be its own lowest. Except under its clusters, a species is described below as it is with no outer waters.", "outer_waters": "The learned potential searched about 250 arrangements of the outer waters on that form, and B3LYP-D4 relaxed the whole of the likeliest cluster in which the solute keeps its protons and ligands. Its vibrations are from one-sided differences of DFT's forces, less the potential's estimate of their anharmonic error. A solute X has the chemical potential of X(H₂O)₁₂, less that of (H₂O)₁₂ at a twelfth of the liquid's concentration. One minimum so stands for the liquid's many arrangements. Bound waters may come off as it relaxes, which leaves more than 12 outer ones, and those further ones are subtracted at water's own chemical potential. The solute's conformation isn't searched again among the waters, so it may keep an inner hydrogen bond that they would really open. A free ligand, or an ion with only water's ligands, usually has the mean of two or three independent searches. Any CCSD(T) value with outer waters is ωB97M-V's, plus what CCSD(T) changes in the reaction without them, in which each proton is for this counted as H₃O⁺ less H₂O. There is none if a species has another form among the waters.", "free_energies": "All methods share the terms for nuclear motion: a rigid rotor with B3LYP-D4's unscaled harmonic vibrations, from differences of its forces, with Grimme's free-rotor entropy for modes under about 100 cm⁻¹. Small imaginary wavenumbers, which waters' nearly free turns often give, count as real. The terms include the spin's multiplicity and the symmetry number, which for a complex and its clusters is that of its donors on the nearest ideal polyhedron, halved if it's chiral and its ligand isn't. A linear complex has the whole molecule's, if that is larger. Other forms, conformers and orbital degeneracy aren't counted. Solutes are at 1 mol/L, and water is the pure liquid.", "energies": "Final energies are single points by PySCF, in the def2-TZVPD basis with density fitting, in SMD's continuum of water at 25 °C, with SMD18's radii for Br and I and at least 2 Å for each metal. Elements past Kr have def2's scalar-relativistic core potentials, and there is no other relativity, no spin–orbit coupling and no counterpoise correction. The second continuum is C-PCM, with 1.2 times the van der Waals radii (1.32 Å for H, and at least 2.4 Å for metals) and no surface tensions. The values in a vacuum are on the same structures. There most ions with two or more negative charges don't bind their last electrons, which only the basis holds in. Open shells are unrestricted. Several fillings of the centre's open shell were tried where its levels lie close. ", "water": "With outer waters, a water molecule's chemical potential is the step from (H₂O)₁₂ to (H₂O)₁₃, by the means of about 16 searches of each. Without them, it's that of one molecule in the continuum, at 55.34 mol/L.", "electrons": "The electron is at the standard hydrogen electrode, with H₂ gas at 1 bar calculated in the same method.", "properties": "Charges, spins and Wiberg's bond orders are of ωB97M-V's orbitals in SMD, in intrinsic atomic orbitals that are built on the free atoms' Hartree–Fock orbitals. The frontier levels are that calculation's too, where the lowest empty one is often a diffuse state, and the dipole is about the centre of mass.", "tests": "Of 464 species that were searched again with twice the starts, 13 came out over 14 kJ/mol lower with outer waters, which is 2.5 powers of ten in a constant, and 13 as much higher. The largest fall was 25 kJ/mol. Of 925 searches of outer waters on ions that had several, 1 ended over 25 kJ/mol above their middle one, or the lower of two. Such a stray is left out, but wouldn't be noticed in a complex with a ligand, which nearly always has only one. In 189 reactions with no outer waters, ωB97M-V/def2-QZVPPD was 2.9 kJ/mol from the main method on average (4.2% of their free energies' mean size). In 189 reactions with no outer waters, ωB97M-V by Psi4 was 0.9 kJ/mol from the main method on average (1.3% of their free energies' mean size).", "runs": "The runs below include those on rival forms, whose warnings needn't apply to the forms that are used."}, "results": [{"model": "with 12 outer waters", "equation": "[Co(OH)₂(H₂O)₄]⁺ + H⁺ + e⁻ ⇌ [Co(OH)(H₂O)₅]⁺", "known_error": "Against 76 potentials that were measured, or follow from measured constants, ωB97M-V's values with 12 outer waters were 0.20 V off on average (34% of their mean size), with a mean error of +0.12. The other methods' average misses were: PBE0-D3(BJ) 0.19, r²SCAN-D4 0.31, CCSD(T) 0.08 (on 12). Between like-charged cases that differ only in the ion or the ligand, the 104 changes were off by 35% of their measured mean size, and 96% of the 83 of 0.2 V or more had the right sign. Within one oxidation state, the 46 changes were off by 14% of their measured mean size, and 100% of the 35 of 0.2 V or more had the right sign. The check of ωB97M-V, whose marks were 0.3 V, 50% and 85%, was passed. For the 6 with this case's charges, the mean error was +0.16, with a standard deviation of 0.28. For the 7 with this ion, the mean error was +0.07, with a standard deviation of 0.13. For the 47 with only water's ligands, the mean error was +0.14, with a standard deviation of 0.27.", "scatter": "Independent searches of one solute's outer waters scatter by about 6 kJ/mol, which here is a standard deviation of about 0.05 in the value.", "standard potential against the hydrogen electrode, in V": {"ωB97M-V": 1.81, "PBE0-D3(BJ)": 1.99, "r²SCAN-D4": 1.0}, "agreement": "The 3 methods agree in sign, and span 0.99, or 55% of ωB97M-V's value. They share the structures and the model of the water, whose errors aren't in that spread."}, {"model": "with no outer waters", "equation": "[Co(OH)₂(H₂O)₄]⁺ + H⁺ + e⁻ ⇌ [Co(OH)(H₂O)₅]⁺", "known_error": "Against 76 potentials that were measured, or follow from measured constants, ωB97M-V's values with no outer waters were 0.47 V off on average (83% of their mean size), with a mean error of +0.43. The other methods' average misses were: PBE0-D3(BJ) 0.36, r²SCAN-D4 0.27, LC-ωPBE-D3(BJ) 0.44, CCSD(T) 0.29 (on 12). Between like-charged cases that differ only in the ion or the ligand, the 104 changes were off by 29% of their measured mean size, and 99% of the 83 of 0.2 V or more had the right sign. Within one oxidation state, the 46 changes were off by 18% of their measured mean size, and 100% of the 35 of 0.2 V or more had the right sign. The check of ωB97M-V, whose marks were 0.3 V, 50% and 85%, was missed. For the 6 with this case's charges, the mean error was +0.26, with a standard deviation of 0.21. For the 7 with this ion, the mean error was +0.54, with a standard deviation of 0.31. For the 47 with only water's ligands, the mean error was +0.43, with a standard deviation of 0.37.", "standard potential against the hydrogen electrode, in V": {"ωB97M-V": 1.93, "PBE0-D3(BJ)": 2.06, "r²SCAN-D4": 1.15, "LC-ωPBE-D3(BJ)": 1.91}, "agreement": "The 4 methods agree in sign, and span 0.91, or 47% of ωB97M-V's value. They share the structures and the model of the water, whose errors aren't in that spread.", "in_another_continuum": {"ωB97M-V in C-PCM": 1.96}}], "change_per_unit_of_pH_V": -0.059, "free_energy's_parts_kJ_per_mol, with H₂ as the reductant": {"ωB97M-V energy in a vacuum": -160.8, "ωB97M-V SMD solvation": -23.8, "B3LYP-D4 nuclear motion, with spin and symmetry": -1.2, "total with no outer waters": -185.8, "ωB97M-V change to the model with outer waters": 11.5, "total with 12 outer waters": -174.3}, "species": [{"species": "[Co(OH)₂(H₂O)₄]⁺", "spin": "singlet", "spins_tried": ["singlet", "quintet"], "coordination_number": 6, "shape": "octahedral", "opposite_each_other": ["H₂O and H₂O", "H₂O and OH", "H₂O and OH"], "bonds_to_the_centre": [{"donor": "OH", "B3LYP-D4_lengths_Å": [1.843, 1.843], "ωB97M-V_bond_orders": [0.57, 0.57]}, {"donor": "H₂O", "B3LYP-D4_lengths_Å": [1.939, 1.939, 1.999, 2.0], "ωB97M-V_bond_orders": [0.32, 0.32, 0.23, 0.23]}], "ωB97M-V_charges_e": {"Co": 1.46, "H₂O, on average": 0.17, "OH, on average": -0.57}, "most_positive_proton": {"on": "O", "ωB97M-V_charge_e": 0.442, "B3LYP-D4_bond_length_Å": 0.973}, "ωB97M-V_levels_eV": {"highest filled": -10.299, "lowest empty": 0.057}, "ωB97M-V_dipole_D": 2.47, "ωB97M-V_SMD_solvation_energy_kJ_per_mol": -339.8, "B3LYP-D4_zero_point_energy_kJ_per_mol": 339.6, "symmetry_number": 2, "searched": {"relaxations by the learned potential": 651, "constitutions ranked by DFT": 18, "forms that DFT began to relax": 19}, "other_forms": [{"form": "[Co(OH)₂(H₂O)₄]⁺", "spin": "quintet", "shape": "octahedral", "donors": {"H₂O": 4, "OH": 2}, "free_energy_above_it_with_no_outer_waters_kJ_per_mol": {"ωB97M-V": 7.9, "PBE0-D3(BJ)": -29.4, "r²SCAN-D4": -2.7, "LC-ωPBE-D3(BJ)": 5.7}}, {"form": "[Co(OH)₂(H₂O)₃]⁺", "spin": "quintet", "shape": "trigonal bipyramidal", "donors": {"H₂O": 3, "OH": 2}, "free_energy_above_it_with_no_outer_waters_kJ_per_mol": {"ωB97M-V": 6.8, "PBE0-D3(BJ)": -35.0, "r²SCAN-D4": -2.0, "LC-ωPBE-D3(BJ)": -4.7}}], "B3LYP-D4_harmonic_wavenumbers_cm⁻¹": "68 102 130 140 164 169 189 195 198 208 226 241 251 261 297 377 385 413 460 573 584 585 592 649 671 704 710 727 772 890 995 1584 1588 1592 1592 3686 3690 3720 3722 3756 3757 3787 3788 3792 3793", "B3LYP-D4_atoms_Å": "Co 0.000 0.000 0.000; O 0.045 -1.888 -0.656; O -1.827 -0.179 0.168; O 0.084 1.744 0.592; O 0.287 -0.601 1.821; O 1.985 0.062 -0.231; O -0.250 0.575 -1.835; H 0.380 0.205 2.362; H -2.161 0.485 0.790; H 2.275 -0.136 -1.139; H -0.827 -2.298 -0.519; H -1.211 0.547 -2.002; H -0.785 2.160 0.496; H -0.523 -1.034 2.147; H 0.674 -2.450 -0.172; H 2.300 0.966 -0.052; H -0.006 1.515 -1.910", "forms_compared_with_outer_waters": {"about": "Each is from its own search, and as DFT left it. Their free energies are by ωB97M-V and the learned potential's vibrations, and are unsure by about 10 kJ/mol. ", "forms": [{"form": "[Co(OH)₂(H₂O)₄]⁺", "spin": "singlet", "shape": "octahedral", "donors": {"H₂O": 4, "OH": 2}, "free_energy_kJ_per_mol": 0}, {"form": "[Co(OH)₂(H₂O)₄]⁺", "spin": "quintet", "shape": "octahedral", "donors": {"H₂O": 4, "OH": 2}, "free_energy_kJ_per_mol": 25}]}, "its_clusters_with_outer_waters": [{"hydrogen_bonds_given_to_the_outer_waters": 9, "hydrogen_bonds_taken_from_them": 5, "ωB97M-V_charge_on_them_e": 0.25, "B3LYP-D4_bonds_to_the_centre_Å": {"OH": [1.884, 1.887], "H₂O": [1.939, 1.94, 1.964, 1.976]}, "ωB97M-V_chemical_potential_less_that_with_no_outer_waters_kJ_per_mol": -37.9}, {"hydrogen_bonds_given_to_the_outer_waters": 9, "hydrogen_bonds_taken_from_them": 5, "ωB97M-V_charge_on_them_e": 0.23, "B3LYP-D4_bonds_to_the_centre_Å": {"OH": [1.886, 1.887], "H₂O": [1.926, 1.932, 1.965, 1.977]}, "ωB97M-V_chemical_potential_less_that_with_no_outer_waters_kJ_per_mol": -38.2}], "the_first_cluster's_B3LYP-D4_atoms_Å": "Co 0.000 0.000 0.000; O 0.425 -1.929 -0.064; O -1.736 -0.391 0.620; O -0.361 1.851 0.033; O 0.651 0.033 1.828; O 1.823 0.362 -0.633; O -0.631 -0.143 -1.827; H 1.641 -0.084 1.892; H -1.944 0.163 1.401; H 2.183 -0.288 -1.310; H -0.176 -2.436 0.545; H -1.603 0.060 -1.874; H -1.271 1.971 -0.280; H 0.450 0.900 2.262; H 1.375 -2.153 0.179; H 1.902 1.263 -1.020; H -0.177 0.462 -2.476; O -1.539 -2.858 1.504; H -1.789 -1.927 1.221; H -2.145 -3.447 1.030; O -0.215 2.492 2.554; H 0.327 3.260 2.789; H -0.277 2.457 1.552; O 2.887 0.215 -4.593; H 3.600 0.869 -4.659; H 2.089 0.729 -4.321; O 0.615 1.455 -3.621; H 0.015 1.882 -4.251; H 0.922 2.169 -3.008; O 1.418 2.924 -1.534; H 0.670 2.701 -0.899; H 1.795 3.774 -1.266; O 0.666 -3.072 -2.595; H 0.016 -2.724 -3.224; H 0.400 -2.696 -1.726; O 3.275 -0.370 2.128; H 3.507 -0.566 3.072; H 3.843 0.367 1.857; O 3.768 -1.005 4.721; H 3.560 -0.283 5.336; H 4.690 -1.235 4.920; O 2.852 -1.370 -2.351; H 2.124 -1.999 -2.565; H 2.982 -0.839 -3.175; O 2.980 -2.463 0.366; H 3.217 -1.736 0.989; H 3.281 -2.155 -0.509; O -3.266 0.180 -1.429; H -2.837 -0.003 -0.538; H -3.573 1.098 -1.386; O -2.532 1.068 2.970; H -1.791 1.713 2.973; H -3.323 1.597 2.790"}, {"species": "[Co(OH)(H₂O)₅]⁺", "spin": "quartet", "spins_tried": ["quartet"], "ωB97M-V_⟨S²⟩": 3.755, "coordination_number": 6, "shape": "octahedral", "opposite_each_other": ["H₂O and H₂O", "H₂O and H₂O", "H₂O and OH"], "bonds_to_the_centre": [{"donor": "OH", "B3LYP-D4_lengths_Å": [1.942], "ωB97M-V_bond_orders": [0.35]}, {"donor": "H₂O", "B3LYP-D4_lengths_Å": [2.152, 2.177, 2.18, 2.196, 2.199], "ωB97M-V_bond_orders": [0.14, 0.14, 0.14, 0.13, 0.13]}], "ωB97M-V_charges_e": {"Co": 1.4, "H₂O, on average": 0.08, "OH": -0.78}, "ωB97M-V_spin_on_the_centre": 2.77, "most_positive_proton": {"on": "O", "ωB97M-V_charge_e": 0.432, "B3LYP-D4_bond_length_Å": 0.971}, "ωB97M-V_levels_eV": {"highest filled": -9.54, "lowest empty": 0.444}, "ωB97M-V_dipole_D": 7.21, "ωB97M-V_SMD_solvation_energy_kJ_per_mol": -363.7, "B3LYP-D4_zero_point_energy_kJ_per_mol": 350.6, "symmetry_number": 4, "searched": {"relaxations by the learned potential": 396, "constitutions ranked by DFT": 12, "forms that DFT began to relax": 12}, "other_forms": [{"form": "[Co(OH)(H₂O)₄]⁺", "spin": "quartet", "shape": "trigonal bipyramidal", "donors": {"OH": 1, "H₂O": 4}, "free_energy_above_it_with_no_outer_waters_kJ_per_mol": {"ωB97M-V": 5.8, "PBE0-D3(BJ)": 0.6, "r²SCAN-D4": 4.6, "LC-ωPBE-D3(BJ)": -1.8}}, {"form": "[Co(OH)(H₂O)₃]⁺", "spin": "quartet", "shape": "tetrahedral", "donors": {"OH": 1, "H₂O": 3}, "free_energy_above_it_with_no_outer_waters_kJ_per_mol": {"ωB97M-V": 16.6, "PBE0-D3(BJ)": 6.9, "r²SCAN-D4": 18.8, "LC-ωPBE-D3(BJ)": 3.5}}], "B3LYP-D4_harmonic_wavenumbers_cm⁻¹": "67 68 85 97 110 113 120 130 131 140 143 146 152 167 220 221 262 275 290 302 363 395 398 405 418 465 495 517 525 530 551 677 1578 1579 1580 1583 1585 3752 3755 3755 3756 3758 3805 3827 3829 3830 3831 3835", "B3LYP-D4_atoms_Å": "Co 0.000 0.000 0.000; O 1.904 1.091 0.061; O -0.603 1.443 1.479; O -1.945 -0.928 0.332; O 0.814 -1.166 1.648; O -1.057 1.330 -1.396; O 0.515 -1.204 -1.434; H 2.578 0.657 -0.489; H 1.848 1.997 -0.285; H 0.104 1.989 1.856; H -1.303 2.064 1.221; H -1.975 -1.855 0.046; H -2.655 -0.490 -0.165; H 1.694 -0.865 1.927; H 0.925 -2.107 1.437; H -0.744 2.249 -1.390; H -0.940 1.033 -2.313; H 1.418 -1.537 -1.329", "its_clusters_with_outer_waters": [{"hydrogen_bonds_given_to_the_outer_waters": 10, "hydrogen_bonds_taken_from_them": 5, "ωB97M-V_charge_on_them_e": 0.2, "B3LYP-D4_bonds_to_the_centre_Å": {"OH": [2.018], "H₂O": [2.134, 2.143, 2.188, 2.19, 2.217]}, "ωB97M-V_chemical_potential_less_that_with_no_outer_waters_kJ_per_mol": -22.8}, {"hydrogen_bonds_given_to_the_outer_waters": 10, "hydrogen_bonds_taken_from_them": 6, "ωB97M-V_charge_on_them_e": 0.2, "B3LYP-D4_bonds_to_the_centre_Å": {"OH": [2.02], "H₂O": [2.163, 2.176, 2.178, 2.19, 2.193]}, "ωB97M-V_chemical_potential_less_that_with_no_outer_waters_kJ_per_mol": -29.8}, {"hydrogen_bonds_given_to_the_outer_waters": 10, "hydrogen_bonds_taken_from_them": 6, "ωB97M-V_charge_on_them_e": 0.21, "B3LYP-D4_bonds_to_the_centre_Å": {"OH": [2.031], "H₂O": [2.13, 2.16, 2.187, 2.193, 2.213]}, "ωB97M-V_chemical_potential_less_that_with_no_outer_waters_kJ_per_mol": -27.0}], "the_first_cluster's_B3LYP-D4_atoms_Å": "Co 0.000 0.000 0.000; O 2.022 0.805 -0.229; O -0.334 1.383 1.591; O -2.061 -0.644 0.369; O 0.747 -1.330 1.609; O -0.742 1.451 -1.392; O 0.253 -1.453 -1.377; H 2.549 0.287 -0.893; H 1.969 1.709 -0.618; H 0.313 2.082 1.847; H -1.227 1.788 1.535; H -2.315 -1.271 -0.347; H -2.089 -1.154 1.216; H 1.496 -0.867 2.046; H 1.127 -2.131 1.173; H -0.096 2.184 -1.474; H -0.842 1.115 -2.318; H 0.711 -1.143 -2.171; O -2.131 -2.308 -1.831; H -2.184 -3.256 -1.638; H -1.151 -2.047 -1.709; O 1.537 2.995 -1.782; H 1.751 2.484 -2.608; H 1.873 3.894 -1.907; O 1.655 2.987 2.571; H 2.218 2.182 2.618; H 2.115 3.578 1.955; O 1.927 1.231 -3.815; H 1.004 0.910 -3.915; H 2.403 0.535 -3.314; O -1.683 -1.836 2.784; H -0.733 -1.756 2.535; H -1.845 -2.788 2.872; O 1.555 -3.281 -0.128; H 1.059 -4.113 -0.129; H 1.019 -2.625 -0.703; O 2.789 0.447 2.334; H 2.703 0.601 1.359; H 3.711 0.193 2.486; O 3.467 -0.445 -2.149; H 4.368 -0.089 -2.188; H 3.576 -1.429 -2.051; O -0.820 0.672 -4.006; H -1.210 1.358 -4.568; H -1.320 -0.161 -4.219; O -2.265 -1.575 -4.443; H -1.808 -2.243 -4.977; H -2.271 -1.940 -3.520; O -3.038 1.843 1.163; H -3.215 2.435 0.416; H -2.893 0.960 0.757; O 3.694 -3.128 -1.804; H 2.972 -3.289 -1.145; H 4.516 -3.361 -1.345"}], "run_times": ["a search by a learned potential (OrbMol-v2, with a cheap continuum), with single points by B3LYP-D4 in C-PCM water in PySCF, 6 runs (3 to 18 atoms): 18 to 215 s each on 8 vCPUs (AMD EPYC, Intel Xeon).", "relaxation of the likeliest forms by B3LYP-D4 in C-PCM water, in PySCF, 7 runs (17 to 18 atoms): 147 to 1,072 s each on 8 vCPUs (AMD EPYC).", "a search by a learned potential (OrbMol-v2, with a cheap continuum), with single points and forces by B3LYP-D4 in C-PCM water in PySCF, 3 runs (17 to 18 atoms): 163 to 226 s each on 8 vCPUs (AMD EPYC).", "relaxation of the likeliest forms by B3LYP-D4 in C-PCM water, in PySCF (3 atoms): 17 s on 4 vCPUs (AMD EPYC).", "vibrations by B3LYP-D4 in C-PCM water, in PySCF, 3 runs (2 to 12 atoms): 5 to 416 s each on 4 vCPUs (AMD EPYC, Intel Xeon).", "def2-TZVPD single points in PySCF, in four functionals in SMD water, and in ωB97M-V also in C-PCM and a vacuum, 16 runs (2 to 18 atoms): 5 to 591 s each on 4 vCPUs (AMD EPYC, Intel Xeon).", "vibrations by B3LYP-D4 in C-PCM water, in PySCF, 6 runs (14 to 18 atoms): 224 to 445 s each on 16 vCPUs (AMD EPYC, Intel Xeon).", "a search of outer waters by a learned potential (OrbMol-v2, with a cheap continuum), 7 runs (53 to 54 atoms): 516 to 1,006 s each on 32 vCPUs (AMD EPYC, Intel Xeon).", "relaxation with outer waters by B3LYP-D4 in C-PCM water, in PySCF, 7 runs (53 to 54 atoms): 733 to 2,423 s each on 16 vCPUs (AMD EPYC, Intel Xeon).", "def2-TZVPD single points in PySCF, in three functionals in SMD water, 7 runs (53 to 54 atoms): 1,353 to 1,934 s each on 16 vCPUs (AMD EPYC, Intel Xeon).", "vibrations with outer waters by B3LYP-D4 in C-PCM water, in PySCF, 13 runs (53 to 54 atoms): 1,539 to 2,294 s each on 32 vCPUs (AMD EPYC, Intel Xeon).", "relaxation by B3LYP-D4 in C-PCM water, in PySCF (2 atoms): 17 s on 4 vCPUs (AMD EPYC)."]}